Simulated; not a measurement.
{"formula": "CsCuZrSe3", "space_group": "Cmcm", "property": "electric field gradients and quadrupole couplings", "method": {"name": "r²SCAN+rVV10", "program": "dft", "known_error": "In our tests on 74 crystals, 83 quadrupole couplings of various elements lay typically 10% from the measured ones, and within 25% four times in five, though small ones can be far off."}, "notes": ["The gradients are for atoms at rest. Vzz is the tensor's principal value of largest size. A coupling is the size of eQVzz/h, for the isotope's tabulated quadrupole moment Q (Stone, IAEA, INDC(NDS)-0833, 2021). A site's number counts its element's sites in the structure's order.", "The remaining notes are on the crystal's structure and ground state.", "r²SCAN+rVV10 puts Cu's and Ag's filled d levels too high, so such a compound's gap is typically 0.6 to 1.1 eV too narrow, and can close."], "values": {"sites": {"Cs": {"Vzz_1e21_V_per_m2": 8.01, "asymmetry": 0.74, "isotope": "133Cs", "quadrupole_coupling_size_MHz": 0.664, "highest_NQR_line_MHz": 0.134}, "Cu": {"Vzz_1e21_V_per_m2": 1.15, "asymmetry": 0.34, "Vzz_axis": "along c", "isotope": "63Cu", "quadrupole_coupling_size_MHz": 6.14, "highest_NQR_line_MHz": 3.13}, "Zr": {"Vzz_1e21_V_per_m2": 2.06, "asymmetry": 0.71, "isotope": "91Zr", "quadrupole_coupling_size_MHz": 8.76, "highest_NQR_line_MHz": 2.43}, "Se1": {"Vzz_1e21_V_per_m2": 3.75, "asymmetry": 0.29}, "Se2": {"Vzz_1e21_V_per_m2": 6.24, "asymmetry": 0.44}}}, "structure": {"cell": {"a": 3.902, "b": 15.871, "c": 10.21}, "sites": [["Cs", "4c", 0, 0.2556, 0.25], ["Cu", "4c", 0, 0.534, 0.25], ["Zr", "4a", 0, 0, 0], ["Se", "4c", 0, 0.9418, 0.25], ["Se", "8f", 0, 0.3854, 0.5511]], "relaxed_in": "r²SCAN+rVV10", "starting_structure": "a measured one from the Crystallography Open Database"}, "ground_state": {"method": "r²SCAN+rVV10", "program": "dft", "energy_above_hull_meV_per_atom": 0, "magnetic_order": "none"}, "notes_on_the_results": {"notes": ["By Löwdin's projections, Cu's d orbitals hold 9.75 electrons, and dxy + dx²−y² − (dxz + dyz)/2 − dz² is +0.05, with z along the axis of Vzz. These counts move charge from anions to cations, so they compare only between sites with like neighbours, and to about 0.03 electron. A positive imbalance makes Vzz more positive, but uneven p orbitals, which aren't counted, often outweigh it."]}, "run_times": {"this_property": ["r²SCAN+rVV10 single point with electric field gradients (12 atoms, 120 k-points): 35 s on 4 vCPUs (AMD EPYC).", "r²SCAN+rVV10 single point (12 atoms, 120 k-points): 44 s on 4 vCPUs (AMD EPYC).", "Together these used 5.3 vCPU-minutes."]}}